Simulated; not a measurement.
{"formula": "CuZnW2O8", "space_group": "P1", "property": "dielectric response", "method": {"name": "r²SCAN finite displacements for the vibrations and the Born charges, by forces and Berry phases, and HSE06 perturbation theory for the electronic permittivity, at 0 K, in its magnetic order", "program": "dft", "known_error": "In our tests of this method on magnetic insulators in which HSE06 gave a value, most of them with a U, the electronic permittivity was typically 5% from the measured one (12 crystals, whose mean errors reached 10%), and the static one typically 7% (15, many measured at room temperature, whose mean errors reached 21%)."}, "notes": ["Perturbation theory here doesn't take r²SCAN with spin, so the electronic permittivity is HSE06's, on the same structure.", "The indices and the reflectance, at normal incidence, hold well below the gap and above the vibrations, and the polarisability is by Clausius and Mossotti's relation. A single permittivity is a mean over directions, and the single index and the reflectance follow from the mean electronic permittivity. The principal indices are listed lowest first, and the birefringence is their spread.", "Tensors have x along a and y in the plane of a and b, and a Born tensor is that of the atom at its site's listed position, with a row for each direction of the field. An element's sites are numbered in the structure's order.", "The listed frequencies are harmonic, at Γ and transverse, with each degenerate set given once. Stability away from Γ wasn't calculated.", "The static permittivity is for a cell that keeps its shape, so it leaves out any part from a piezoelectric strain.", "The values leave out spin–orbit coupling.", "The remaining notes are on the crystal's structure and ground state.", "r²SCAN can choose the wrong magnetic order, or give one to a crystal that really has none."], "caution": "Some of these results are doubtful; see the notes after them.", "values": {"static_permittivity": 16.2, "electronic_permittivity": 4.7, "ionic_permittivity": 11.5, "refractive_index": 2.17, "principal_refractive_indices": [2.062, 2.172, 2.267], "birefringence": 0.206, "reflectance_below_the_gap": 0.136, "electronic_polarisability_Å3_per_formula_unit": 17.5, "static_permittivity_tensor": [[14.0, 0.2, 0.2], [0.2, 21.0, 1.8], [0.2, 1.8, 13.7]], "electronic_permittivity_tensor": [[4.57, -0.18, -0.22], [-0.18, 5.08, -0.08], [-0.22, -0.08, 4.46]], "born_charges_e": [{"site": "Cu", "mean": 2.52, "tensor": [[2.89, -0.22, -0.36], [-0.16, 2.35, -0.13], [-0.27, -0.17, 2.32]]}, {"site": "Zn", "mean": 2.82, "tensor": [[3.24, -0.07, -0.16], [0, 2.66, -0.01], [-0.13, -0.18, 2.54]]}, {"site": "W1", "mean": 6.39, "tensor": [[5.45, -0.12, -0.05], [-0.62, 7.96, 0], [-0.39, -0.2, 5.77]]}, {"site": "W2", "mean": 6.45, "tensor": [[5.4, -0.37, -0.58], [-0.21, 7.57, -0.3], [-0.28, 0.53, 6.38]]}, {"site": "O1", "mean": -2.35, "tensor": [[-2.56, 0.85, 1.46], [0.82, -1.68, -0.43], [1.68, -0.73, -2.81]]}, {"site": "O2", "mean": -2.08, "tensor": [[-2.43, 1.13, -1.29], [1.27, -1.93, 0.76], [-1.25, 0.78, -1.88]]}, {"site": "O3", "mean": -2.49, "tensor": [[-2.0, -0.83, 0.49], [-0.9, -3.29, -1.03], [0.3, -0.85, -2.18]]}, {"site": "O4", "mean": -2.28, "tensor": [[-1.61, -0.6, -0.07], [-0.68, -3.26, 1.26], [-0.09, 0.91, -1.96]]}, {"site": "O5", "mean": -2.3, "tensor": [[-1.92, -0.78, -0.23], [-0.87, -3.21, 0.93], [-0.18, 0.68, -1.77]]}, {"site": "O6", "mean": -2.37, "tensor": [[-1.95, -0.89, 0.56], [-0.96, -3.02, -0.81], [0.39, -0.69, -2.15]]}, {"site": "O7", "mean": -2.04, "tensor": [[-2.18, 0.91, -1.0], [1.01, -1.97, 0.58], [-1.1, 0.71, -1.98]]}, {"site": "O8", "mean": -2.26, "tensor": [[-2.33, 0.98, 1.24], [1.31, -2.18, -0.81], [1.34, -0.78, -2.29]]}], "infrared_active_frequencies_cm-1": [81, 119, 127, 140, 165, 181, 189, 196, 223, 248, 267, 283, 285, 302, 318, 321, 347, 359, 378, 401, 422, 454, 493, 514, 533, 548, 659, 668, 723, 744, 772, 872, 897], "permittivity_that_each_adds": [0.41, 0.4, 1.03, 0.89, 0.01, 0.17, 0.33, 0.4, 0.57, 2.06, 0.54, 0.17, 0.02, 0.22, 0.07, 0.45, 0.63, 0.08, 0.05, 0.0, 0.07, 0.24, 0.01, 0.52, 0.53, 0.42, 0.51, 0.1, 0.01, 0.54, 0.0, 0.07, 0.01], "other_optical_frequencies_cm-1": [], "highest_polar_longitudinal_frequency_cm-1": 937}, "structure": {"cell": {"a": 4.688, "b": 4.884, "c": 5.808, "alpha": 88.83, "beta": 85.09, "gamma": 88.15}, "sites": [["Cu", "1a", 0, 0, 0], ["Zn", "1a", 0.9919, 0.485, 0.6511], ["W", "1a", 0.4917, 0.5083, 0.1599], ["W", "1a", 0.5128, 0.0003, 0.5175], ["O", "1a", 0.2388, 0.149, 0.7252], ["O", "1a", 0.2492, 0.6704, 0.9769], ["O", "1a", 0.289, 0.6886, 0.4508], ["O", "1a", 0.2891, 0.2024, 0.2498], ["O", "1a", 0.7225, 0.3128, 0.4427], ["O", "1a", 0.7217, 0.8235, 0.2225], ["O", "1a", 0.7504, 0.8315, 0.6982], ["O", "1a", 0.7666, 0.3416, 0.9657]], "relaxed_in": "r²SCAN", "starting_structure": "a calculated one from the Materials Project"}, "ground_state": {"method": "r²SCAN", "program": "dft", "energy_above_hull_meV_per_atom": 8, "magnetic_order": "antiferromagnetic"}, "notes_on_the_results": {"notes": ["Of the 11.5 that the ions add to the mean permittivity, 2.06 comes from the vibration at 248 cm⁻¹ (kinetic energy 78% O and 11% Cu) and 1.03 from that at 127 cm⁻¹ (59% Cu, 18% W and 16% Zn). The lowest vibration that adds 0.1 or more is at 81 cm⁻¹ (62% W and 24% Zn), and adds 0.41. The polar vibrations' mean frequency, weighted by what each adds and taken over inverse squares, is 195 cm⁻¹.", "The lowest optical vibration's kinetic energy is 62% W and 24% Zn, and the highest one's 96% O.", "Where the gap without exact exchange is narrow or closed, as it is here, HSE06's electronic permittivity can be far off.", "For comparison, the crystal was relaxed again and calculated wholly in PBEsol, with a U of 7 eV on Cu and 6.2 eV on W. Its volume there is 0.1% smaller. Its gap on the k-mesh is then 1.83 eV. That gives a mean electronic permittivity of 5.62 and a static one of 18.1, with the lowest vibration at 83 cm⁻¹. That relaxation, and any run in PBEsol with phonons or Berry phases, count in this record's times, but not in its values.", "The remaining notes are on the crystal's structure and ground state.", "Without a U, the gap in r²SCAN of a compound with moments on an open d shell can be several times too narrow."]}, "run_times": {"this_property": ["r²SCAN finite-difference Γ-point phonons with their ground state (24 atoms, 80 k-points, spin-polarised): 39 min on 16 vCPUs (AMD EPYC).", "r²SCAN single point with Berry-phase polarisation, 50 runs (24 atoms, 200 k-points, spin-polarised): 1.9 to 14 min each on 4 vCPUs, summing to 3.8 h.", "r²SCAN single point with Berry-phase polarisation, 7 runs (24 atoms, 200 k-points, spin-polarised): 5 s each on one H100 GPU, summing to 35 s.", "r²SCAN single point with Berry-phase polarisation, 16 runs (24 atoms, 200 k-points, spin-polarised): 40 s to 2.1 min each on 16 vCPUs, summing to 18 min.", "HSE06 single point (24 atoms, 36 k-points, spin-polarised): 1.8 min on 16 vCPUs (AMD EPYC).", "HSE06 DFPT permittivity and Born charges with their ground state (24 atoms, 36 k-points, further k-points of its own for the field's response, spin-polarised): 12 min on 32 vCPUs (AMD EPYC).", "PBEsol+U single point, 4 runs (24 atoms, spin-polarised): from 13 s (24 k-points, light settings) to 5.1 min (150 k-points) on 4 vCPUs, summing to 6.0 min.", "PBEsol+U single point (24 atoms, 24 k-points, spin-polarised, light settings): 5 s on 16 vCPUs (AMD EPYC).", "PBEsol+U search for the lowest filling of the orbitals, 2 runs (24 atoms, 12 k-points, spin-polarised, light settings): 24 to 54 s each on 4 vCPUs (Intel Xeon).", "PBEsol+U relaxation (24 atoms, 36 k-points, spin-polarised, 6 steps): 16 s on 16 vCPUs (AMD EPYC).", "PBEsol+U single point with band energies, 2 runs (24 atoms, 150 k-points, spin-polarised): 4 s (bands at 15 k-points) and 5 s (bands at 156 k-points) on one H100 GPU.", "PBEsol+U single point with band energies (24 atoms, 150 k-points, bands at 67 k-points, spin-polarised): 34 s on 16 vCPUs (AMD EPYC).", "PBEsol+U DFPT Γ-point phonons, permittivity and Born charges with their ground state (24 atoms, 54 k-points, further k-points of its own for the field's response, spin-polarised): 4.6 min on 16 vCPUs (AMD EPYC).", "Together these used 39 vCPU-hours and 45 s of an H100."]}}